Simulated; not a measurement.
{"formula": "Sr2PtGe3", "space_group": "Fmmm", "property": "core-level shift in X-ray photoemission", "of": {"line": "Sr 3d", "reference": "strontium, in space group 225"}, "method": {"name": "r²SCAN without spin–orbit coupling, with a core electron lifted to the Fermi level on one atom in a supercell of 48 atoms, and the valence electrons relaxed (ΔSCF). Our own script subtracts the reference crystal's result", "program": "VASP 6.6.1", "known_error": "In our tests on 43 lines of metals it missed the measured shifts by 0.3 eV on average, and Pd's and Pt's in intermetallics were about 0.6 too high."}, "notes": ["The sites of Sr are numbered as the structure lists them, and a value without a site is the mean over its atoms.", "A positive shift is a higher binding energy than the reference's. The initial-state part is from the level's depth in the ground state, and the screening part is positive where the hole is screened less well than in the reference. Satellites, vibrations and surfaces are left out.", "The level's depth is from the crystal's own cell, and the screening part from two runs of the supercell with the same settings, with the hole and without. There the hole's atom is a species of its own, and the others may have softer PAW files.", "The reference was calculated at its measured structure."], "values": {"binding_energy_from_the_fermi_level_eV": 133.05, "binding_energy_shift_eV": -1.15, "initial_state_part_eV": -1.48, "screening_part_eV": 0.33, "binding_energy_from_the_fermi_level_by_site_eV": {"Sr1": 133.05, "Sr2": 133.05}, "binding_energy_shift_by_site_eV": {"Sr1": -1.15, "Sr2": -1.15}, "initial_state_part_by_site_eV": {"Sr1": -1.52, "Sr2": -1.43}, "screening_part_by_site_eV": {"Sr1": 0.38, "Sr2": 0.28}, "counted_from": "the Fermi level", "reference_counted_from": "the Fermi level"}, "structure": {"cell": {"a": 8.559, "b": 9.272, "c": 14.833}, "sites": [["Sr", "8f", 0.25, 0.25, 0.25], ["Sr", "8h", 0, 0.2458, 0], ["Pt", "8i", 0, 0, 0.167], ["Ge", "8i", 0, 0, 0.3313], ["Ge", "16n", 0.2474, 0, 0.0846]], "relaxed_in": "r²SCAN", "starting_structure": "a calculated one from the Alexandria database"}, "ground_state": {"method": "r²SCAN", "program": "our DFT code", "energy_above_hull_meV_per_atom": 0, "magnetic_order": "none"}, "run_times": {"this_property": ["VASP, r²SCAN ground state with its core levels, 2 runs: 19 s (1 atom, 16×16×16 k-mesh) and 5.8 min (12 atoms, 288 k-points) on 16 vCPUs (AMD EPYC).", "VASP, r²SCAN ΔSCF core-level binding energy from a ground state and a core-hole run, 3 runs: from 7.1 min (48 atoms, 24 k-points) to 13 min (27 atoms, 16 k-points) on 16 vCPUs, summing to 27 min.", "Together these used 8.8 vCPU-hours.", "Its runs, timed or not, include those on its reference."]}}